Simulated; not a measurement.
{"formula": "Sr2InGa2", "space_group": "C2/m", "property": "orbital make-up of the electronic states", "method": {"name": "r²SCAN, with Löwdin's projections of the states", "program": "our DFT code", "known_error": "In our tests on 61 crystals, our DFT code and VASP agreed within 0.05 eV on a centre and 1 point on a share nine times in ten, but another choice of orbitals often changes a share by 10 to 60% of itself, and typically moves a centre by 0.1 eV, or by 0.3 for an early metal's d and 0.7 for a metal's p."}, "notes": ["Our DFT code projects the states on free atoms' orbitals, made orthogonal by Löwdin's method, and our own script averages over energy, so counts and shares are approximate.", "A shell's centre is the mean energy of the middle 80% of its filled states, over all its element's atoms, and its marks are the means around their 10% and 90% points. Its count includes its share of the bonds, so a formally empty shell has one too.", "Energies are from the Fermi level, and states are counted down to −17 eV. A shell may have gaps between its marks, so its centre is a mean and needn't be a level. Weight in a distant band can pull a mark far out, and the centre too.", "Densities of states are of both spins, and are converged to about 5%, except beside narrow peaks and in dips. Those at the Fermi level are averaged over about 0.1 eV, so beside a steep edge they take in its tail.", "The rest of the states lies in shells that aren't named, such as most elements' outer s, or in no orbital, as between the atoms. Most metals' empty p shells aren't projected on, so their neighbours' counts and shares take in part of that weight.", "The empty d shell of Sr is projected on for the shares, and not for the counts.", "The d shell of Sr is wide enough to take in part of the neighbours' states, so its weight at the Fermi level can be too high.", "These states are calculated without spin–orbit coupling, which would split In 5p."], "values": {"filled_shells": {"In 5s": {"electrons_per_atom": 1.2, "centre_eV": -5.62, "lower_mark_eV": -8.2, "upper_mark_eV": -2.5}, "In 5p": {"electrons_per_atom": 2.4, "centre_eV": -2.42, "lower_mark_eV": -6.6, "upper_mark_eV": -0.5}, "Ga 4s": {"electrons_per_atom": 1.3, "centre_eV": -5.87, "lower_mark_eV": -7.9, "upper_mark_eV": -2.6}, "Ga 4p": {"electrons_per_atom": 2.7, "centre_eV": -1.7, "lower_mark_eV": -5.4, "upper_mark_eV": -0.2}}, "states_at_the_fermi_level_per_eV_per_atom": 0.45, "mean_states_per_eV_per_atom_in_ranges_from_the_fermi_level": {"−1.5 to 0 eV": 0.64, "−0.3 to 0 eV": 0.68, "0 to 0.3 eV": 0.33, "0 to 1.5 eV": 0.46}, "shares_at_the_fermi_level_percent": {"Ga 4p": 49, "Sr 4d": 35, "In 5p": 10, "Ga 4s": 2, "In 5s": 1, "the rest": 4}, "states_at_the_fermi_level_per_eV_per_atom_of_its_element": {"Sr 4d": 0.39, "In 5s": 0.014, "In 5p": 0.23, "Ga 4s": 0.019, "Ga 4p": 0.55}}, "structure": {"cell": {"a": 11.665, "b": 4.756, "c": 11.616, "beta": 118.5}, "sites": [["Sr", "4i", 0.0058, 0, 0.3262], ["Sr", "4i", 0.1892, 0, 0.1061], ["In", "4i", 0.2793, 0, 0.65], ["Ga", "4i", 0.3682, 0, 0.4504], ["Ga", "4i", 0.4819, 0, 0.1042]], "relaxed_in": "r²SCAN", "starting_structure": "a calculated one from the Alexandria database"}, "ground_state": {"method": "r²SCAN", "program": "our DFT code", "energy_above_hull_meV_per_atom": 54, "magnetic_order": "none"}, "notes_on_the_results": {"notes": ["Within 1.5 eV of the Fermi level the density of states, per eV and atom and averaged over about 0.1 eV, is highest (0.80) at −0.25 eV. It stays above half of that from −1.68 to +0.08 eV, which reaches beyond those 1.5 eV. Within 1.5 eV of the Fermi level it is lowest (0.20) at +0.50 eV."]}, "run_times": {"this_property": ["Our DFT code, r²SCAN single point with density of states, 2 runs (10 atoms, 8×8×8 k-mesh, 15×15×15 k-mesh for the density of states): 2.0 to 2.1 min each on 16 vCPUs (AMD EPYC).", "Of these, the runs added for the analysis of the shells (methods run: r²SCAN) used 34 vCPU-minutes.", "Of these, the runs added for the analysis of the Fermi level (methods run: r²SCAN) used 32 vCPU-minutes.", "A calculation may also rest on runs that weren't added for it."]}}